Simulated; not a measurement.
{"formula": "TaRh9Sn2", "space_group": "P4/mmm", "property": "Mössbauer parameters", "of": {"nucleus": "119Sn"}, "method": {"name": "r²SCAN", "program": "dft", "known_error": "In our tests its isomer shifts missed 27 measured ones by 0.12 mm/s on average, and its splittings were typically a quarter off, and too large for tin(II)."}, "notes": ["The parameters are for atoms at rest. Velocities are for the γ ray of 23.87 keV. The splitting has the sign of eQVzz, for the excited level's tabulated quadrupole moment Q of −132 mb (Stone, IAEA, INDC(NDS)-0833, 2021).", "The isomer shift is against CaSnO₃ or SnO₂, from the density at the nucleus by a straight line that is fitted to the measured shifts of 27 sites. How well it ranks similar crystals hasn't been tested.", "Spin–orbit coupling is left out, which can move the gradients at and beside Ta and Sn. In our tests it moved some heavy elements' by next to nothing, and Bi's in Bi₂Se₃ by over half."], "values": {"sites": {"Sn": {"isomer_shift_mm_per_s": 1.43, "quadrupole_splitting_mm_per_s": -0.11, "Vzz_1e21_V_per_m2": 1.33, "asymmetry": 0, "Vzz_axis": "along c"}}}, "structure": {"cell": {"a": 3.905, "c": 11.715}, "sites": [["Ta", "1a", 0, 0, 0], ["Rh", "1c", 0.5, 0.5, 0], ["Rh", "2e", 0, 0.5, 0.5], ["Rh", "2h", 0.5, 0.5, 0.3298], ["Rh", "4i", 0, 0.5, 0.1602], ["Sn", "2g", 0, 0, 0.3339]], "relaxed_in": "r²SCAN", "starting_structure": "a guess, made by putting other elements into another crystal's structure, and relaxing or resizing it with learned potentials"}, "ground_state": {"method": "r²SCAN", "program": "dft", "energy_above_hull_meV_per_atom": 14, "magnetic_order": "none"}, "notes_on_the_results": {"notes": ["By Löwdin's projections, Sn's valence shell holds 1.35 s and 2.65 p electrons, of which the p orbital along the axis of Vzz holds 0.89 electrons, and the two across it 0.88 each on average. These counts move charge from anions to cations, so they compare only between sites with like neighbours, and to about 0.03 electron. In our tests an imbalance of under 0.2 electron followed the gradient poorly. In a few test crystals an s electron was worth about +3.6 mm/s of shift, and a p electron −0.4."]}, "run_times": {"this_property": ["r²SCAN single point with electric field gradients (12 atoms, 1,024 k-points): 14 s on 16 vCPUs (AMD EPYC).", "r²SCAN single point with electric field gradients (12 atoms, 486 k-points): 22 s on 4 vCPUs (AMD EPYC).", "r²SCAN single point (12 atoms, 486 k-points): 32 s on 4 vCPUs (AMD EPYC).", "Together these used 7.3 vCPU-minutes."]}}